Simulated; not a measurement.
{"formula": "Sr3AlV2O9", "space_group": "P-3m1", "property": "Bader charges", "method": {"name": "r²SCAN+U (U = 1 eV on V), with Bader's analysis of the density", "program": "our DFT code", "known_error": "In our tests on over 100 crystals, our DFT code's and VASP's mean charges of an element differed by 0.01 e in the median, and by about 0.3 e at most, in perchlorates, where our DFT code's match a calculation with all the electrons."}, "notes": ["Sites are numbered by element in the order of the structure's list, and are given only where an element's atoms differ by 0.05 e or more.", "A Bader charge is not an oxidation state: in a salt it's usually smaller, and in an alloy it also counts how the atoms share the space.", "Our own script averages the atoms' charges, and gives any maximum of the density on a bond between two like atoms of a non-metal or metalloid to those atoms.", "Electrons between the atoms, as in an electride, count as an atom's unless the density has a maximum there.", "The remaining notes are on the crystal's structure and ground state.", "r²SCAN+U can choose the wrong magnetic order, or give one to a crystal that really has none.", "A U can give moments to a compound with one d electron that really has none, as it does the metal SrVO₃, and VO₂, whose ions really pair."], "caution": "The crystal's structure or ground state is in some doubt; see the notes after the results.", "values": {"mean_charges_e": {"Sr": 1.62, "Al": 2.6, "V": 2.29, "O": -1.34}, "charges_of_unlike_sites_e": {"O1": -1.26, "O2": -1.38}, "mean_basin_volumes_Å3": {"Sr": 14.7, "Al": 3.2, "V": 6.3, "O": 11.8}}, "structure": {"cell": {"a": 5.385, "c": 6.611}, "sites": [["Sr", "1a", 0, 0, 0], ["Sr", "2d", "1/3", "2/3", 0.3324], ["Al", "1b", 0, 0, 0.5], ["V", "2d", "1/3", "2/3", 0.8253], ["O", "3e", 0.5, 0, 0], ["O", "6i", 0.1671, 0.8329, 0.6671]], "relaxed_in": "r²SCAN+U (U = 1 eV on V)", "starting_structure": "a calculated one from the Alexandria database"}, "ground_state": {"method": "r²SCAN+U", "program": "our DFT code", "energy_above_hull_meV_per_atom": 56, "magnetic_order": "ferromagnetic", "kind_of_order_is_decided_in_this_method": false}, "notes_on_the_results": {"notes": ["The remaining notes are on the crystal's structure and ground state.", "The magnetic order is undecided, since the lowest states are too close to rank with confidence.", "The V ions lie on a symmetry axis and, by a rough count from the net moment, may have their d level partly filled, and no run started from a Jahn–Teller distortion that alternates from ion to ion. So r²SCAN+U could have missed a gap that needs such a distortion, or an order of the orbitals or charges.", "The ground state's Fermi level lies about 0.5 eV above a gap of about 1.0 eV, with 1 electron between them for every 15 atoms.", "The crystal comes out as a metal with its U, which suits insulators: a U favours moments, and an order of charges or orbitals that would open a gap can be missed."]}, "run_times": {"this_property": ["Our DFT code, r²SCAN+U single point with Bader charges (15 atoms, 1,152 k-points, spin-polarised): 51 s on 16 vCPUs (AMD EPYC)."]}}